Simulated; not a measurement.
{"formula": "HfNbCoSi2", "space_group": "C2/m", "property": "surface energy and work function", "of": {"face": "(0 0 1)", "terminations": ["Hf, with Co at 0.40 Å beneath it as cut", "Si, with Nb at 0.17 Å beneath it as cut"]}, "method": {"name": "r²SCAN on a slab", "program": "dft", "known_error": "In our r²SCAN tests on four faces of Fe and Ni, work functions were 0.25 to 1.0 eV too low, and Fe's mean surface energy matched measurement; other magnets' are untested."}, "notes": ["The slab was started in the crystal's magnetic order, and no other was tried at the face.", "The surface stress is rough: in our test on one face of a metal, it went from 0.8 to 1.9 N/m with the mesh and the thickness.", "The moments are sizes, for each element's outermost atoms, however deep those lie. Each is within a sphere whose radius is about 0.4 of its atom's shortest bond, so a change in that bond at the face changes the value by that alone.", "The slab's two sides differ, so its energy and stress are their means, and any pair of numbers is in the order of the terminations.", "The slab is bare and stoichiometric. A learned potential (PET-OMat) chose its cut and starting positions, from which r²SCAN relaxed it, with its middle held. A reconstruction may have been missed, and no other thickness was tried.", "The values leave out spin–orbit coupling.", "The remaining notes are on the crystal's structure and ground state.", "r²SCAN puts the magnetic metals Cr, Fe and Co too low in energy beside many of their compounds, so one that has been made can seem unstable, most of all where that element is among its competing phases.", "r²SCAN can give a metal moments that are too large, or that the real one lacks, and can choose the wrong order."], "values": {"mean_surface_energy_J_per_m2": 2.28, "work_function_eV": [3.52, 4.38], "mean_tensile_surface_stress_averaged_over_directions_N_per_m": 2.7, "outer_atoms_move_out_from_slab_middle_A": [{"Hf": -0.08}, {"Si": 0.11}], "moment_within_spheres_of_topmost_atoms_μB": [{"Co": 0.21}, {"Co": 0.74}], "their_moment_within_spheres_in_the_crystal_μB": [{"Co": 0.79}, {"Co": 0.79}]}, "structure": {"cell": {"a": 9.552, "b": 3.851, "c": 9.203, "beta": 119.13}, "sites": [["Hf", "4i", 0.0055, 0, 0.1783], ["Nb", "4i", 0.1873, 0, 0.5972], ["Co", "4i", 0.2788, 0, 0.1285], ["Si", "4i", 0.3528, 0, 0.9248], ["Si", "4i", 0.4827, 0, 0.6187]], "relaxed_in": "r²SCAN", "starting_structure": "a calculated one from the Open Quantum Materials Database", "slab": {"atoms": 40, "thickness_A": 16.1, "surface_cell": {"a": 3.85, "b": 9.55, "gamma": 90.0}}}, "ground_state": {"method": "r²SCAN", "program": "dft", "energy_above_hull_meV_per_atom": 27, "magnetic_order": "antiferromagnetic"}, "notes_on_the_results": {"notes": ["The cut breaks 21.8 Hf–Nb (3.27 to 3.37 Å), 10.9 Hf–Si (2.65 Å), 10.9 Nb–Co (3.06 Å), 5.4 Co–Si (2.33 Å) and 5.4 Nb–Si (2.64 Å) bonds per nm², for the two new faces together."]}, "run_times": {"this_property": ["The learned potential PET-OMat, first guess at the structure, which DFT may not use (20 atoms): 10 s on 4 vCPUs (AMD EPYC).", "The learned potential PET-OMat, screening and relaxations of candidate slabs, 4 runs: from 66 s (at most 109 atoms, 2 faces) to 2.9 min (at most 96 atoms, 10 faces) on 16 vCPUs, summing to 6.8 min.", "r²SCAN relaxation in a fixed cell, 3 runs (spin-polarised, cell with vacuum): from 2.0 min (40 atoms, 40 k-points, 6 steps) to 9.2 min (40 atoms, 50 k-points, 6 steps) on 16 vCPUs (Intel Xeon), summing to 15 min.", "r²SCAN single point, 6 runs (spin-polarised): from 3.1 min (20 atoms, 735 k-points) to 8.6 min (40 atoms, 105 k-points, cell with vacuum) on 16 vCPUs, summing to 32 min.", "Together these used 14 vCPU-hours.", "These runs were for 3 cuts of its faces together."]}}